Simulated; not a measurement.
{"step": "SiH2I2* → SiH2I* + I*", "covered_by": "C6H6*, 3 in the cell, or 1.8 a nm²", "abbreviations": {"C6H6": "benzene, C6H6"}, "face": "tetragonal MoSi₂(112)", "about": "Part of a network of reactions for the thermal atomic layer deposition of MoSi2 on itself. The slab was cut from the crystal at rev-vdW-DF2's lattice (a = 3.215, c = 7.867 Å), and is 8.3 Å thick, with its lowest 57% of atoms held and Si outermost. In rev-vdW-DF2 it had the lowest surface energy of 19 endings of 9 low-index faces that aren't polar, each in its smallest cell, at chemical potentials midway between those of the film's equilibria with its two neighbouring solids. In rev-vdW-DF2's tests of this slab with Cl, CO and an adatom, a finer k-mesh than the energies' moved an energy of adsorption by up to 0.02 eV (1.8%), a wider cell (where the site was the same) by 0.03 eV (2.3%), and more held layers by 0.09 eV (7.4%), where the percentages are of those energies' mean size. Its outer atoms shift off their symmetric places, in patterns that lie within 0.02 eV a cell of one another. The film is taken to be this form of the crystal, though it may grow in another, or be amorphous.", "method": "Plane-wave PAW DFT in our DFT code. rev-vdW-DF2 made the structures and vibrations, from starts that learned potentials proposed, and r²SCAN+rVV10, optB88-vdW and RPBE are single points on those structures. optB88-vdW is close kin to rev-vdW-DF2, so their agreement shows little. RPBE has no dispersion, so it binds large fragments too weakly, to the slab and to each other. A star marks what is adsorbed. Energies are electronic, with no zero-point energy unless they say so. PET-MAD ran with D3 dispersion. The slab is Mo32Si80, with its lowest 64 atoms held, in a cell of 1.65 nm² by 27.5 Å, with a dipole correction. Its k-mesh is 2×2 shifted for structures and 2×2 shifted for energies, which are extrapolated from a Gaussian smearing of 0.2 eV. Each energy had a search for lower electronic states. rev-vdW-DF2's also tested for a magnet, and the other methods have spin only where it found one. In a bond or a structure the slab's atoms are marked (s) and the layer's (l), and z is from the slab's highest atom under the layer alone. Atoms count as bonded within 1.22 times the sum of their covalent radii plus 0.1 Å, and hollows of different stacking aren't told apart. Wavenumbers are with the slab held still, so by the reduced mass the stretch of a bond to one of its atoms is too low, by up to about half where that atom is much the lighter. The layer is held still too, so the stretch of a heavy atom's bond to one of its light atoms can be several times too low. The layer's copies are spectators, and whatever the equation names is added to them. Every structure has that same count, which stay whole on the slab but are arranged anew, and its energy is taken against the layer alone, as its own search arranged it, which needn't be the lowest way. What is added can squeeze the spectators into the rest of a small cell, which can cost more than on a wide face at this coverage. Only a metal atom that is added, bare or in a complex, may bond to spectators, and not if one of its ligands is their like. Any other bond to one counts as another species, and so as another step. Whether such a layer would form, or last at a process's temperature, isn't tested here. Each reactant and product is at its lowest found, in a cell of its own with the whole layer. But SiH2I2* was sought by landing the free molecule, so a lower form may lie behind a barrier. A path may pass through such a form, and the values still count from the given one.", "the_layer_alone_in_rev-vdW-DF2": {"copies_by_their_bonds": {"C to 1 Si (×2)": 3}}, "search": "The learned potential PET-MAD began 18 scans and 40 guesses with the bonds half made, tried tops in 112 further arrangements of the spectators, and refined the lowest. DFT tried 3 of its lowest paths, and a lower one may exist. Moves between sites, of the spectators too, are taken to be faster than the step.", "known_errors": ["Against 15 barriers of small molecules on Ru, Rh, Ir and NiAl, derived from measurements (three are those of functionals that match molecular beams, one of them RPBE), the mean absolute error was 0.41 eV (46% of the mean size) in rev-vdW-DF2, 0.50 (55%) in r²SCAN+rVV10, 0.35 (39%) in optB88-vdW and 0.16 (18%) in RPBE. On average rev-vdW-DF2 put the 7 from the gas 0.56 eV (77%) too low, the 5 splittings on the surface 0.29 eV (31%) too low and the 3 recombinations 0.28 eV (22%) too high. In rev-vdW-DF2, 29 differences between them of over 0.2 eV (0.87 on average) were 58% off, and 86% had the right sign. So rev-vdW-DF2 missed our pass mark (0.2 eV and 25%, with differences under 50% off and 85% right in sign). RPBE met it. Trends between faces are barely tested. No measured case had a halogen, a precursor or a large ligand, or was on Mo or a silicide.", "That check is of clean faces. Among spectators only two values were checked, water's binding among O on Ru and CO's barrier to burning among O on Rh (with 0.44 of a layer, against the measured 0.5), and the mean absolute error was 0.18 eV (20% of the mean size) in rev-vdW-DF2, 0.33 (37%) in r²SCAN+rVV10, 0.18 (21%) in optB88-vdW and 0.27 (30%) in RPBE. These are too few for a pass.", "A lower arrangement may exist. A fragment that is no step's reactant has seldom had such a start.", "Of 161 random states and tops on covered faces, a search twice as long from another seed found one lower by over 0.1 eV for 29 (18%), by 1.12 eV at most, and only a higher one for 25. It found one for 1 of the 2 that had none.", "In 14 random cases with no spin in the narrower cells, VASP's r²SCAN+rVV10 gave the saddles' heights over their two ends within 0.008 eV of this program's on average (1.0% of their mean size), and 0.04 eV at worst."], "outcome": "The top is a saddle that was converged on DFT's forces, with a negative curvature along its mode. DFT relaxations from its two sides gave the structures before and after it. Those could stop at 0.05 eV/Å, so either may be a shelf and no true minimum.", "top_above_the_reactants_eV": {"covered": {"rev-vdW-DF2": 0.33, "r²SCAN+rVV10": 0.42, "optB88-vdW": 0.37, "RPBE": 0.23, "range": "0.19 eV, 56% of their mean size (0.09 eV without RPBE)"}, "clean": {"rev-vdW-DF2": 0.18, "r²SCAN+rVV10": 0.22, "optB88-vdW": 0.23, "RPBE": 0.19}}, "top_above_the_free_molecule_eV": {"covered": {"rev-vdW-DF2": -0.37, "r²SCAN+rVV10": -0.27, "optB88-vdW": -0.48, "RPBE": 0.65, "range": "1.13 eV, 255% of their mean size (0.21 eV without RPBE)", "signs": "differ, but only by RPBE's"}, "clean": {"rev-vdW-DF2": -0.46, "r²SCAN+rVV10": -0.43, "optB88-vdW": -0.48, "RPBE": 0.36}}, "top_above_the_products_eV": {"covered": {"rev-vdW-DF2": 1.49, "r²SCAN+rVV10": 1.59, "optB88-vdW": 1.42, "RPBE": 1.25, "range": "0.34 eV, 24% of their mean size (0.17 eV without RPBE)"}, "clean": {"rev-vdW-DF2": 1.51, "r²SCAN+rVV10": 1.69, "optB88-vdW": 1.58, "RPBE": 1.55}}, "reaction_energy_eV": {"covered": {"rev-vdW-DF2": -1.16, "r²SCAN+rVV10": -1.17, "optB88-vdW": -1.05, "RPBE": -1.02, "range": "0.15 eV, 14% of their mean size (0.12 eV without RPBE)", "signs": "agree"}, "clean": {"rev-vdW-DF2": -1.33, "r²SCAN+rVV10": -1.47, "optB88-vdW": -1.35, "RPBE": -1.36}}, "rise_of_the_top_from_the_clean_face_eV": {"rev-vdW-DF2": 0.09, "r²SCAN+rVV10": 0.15, "optB88-vdW": 0.0, "RPBE": 0.29, "range": "0.29 eV, 219% of their mean size (0.15 eV without RPBE)", "signs": "too near zero to tell"}, "rates": {"about": "By transition-state theory, at kT/h over the highest in free energy of the top and the two sides, with no tunnelling, diffusion or count of equivalent paths. Where two fragments meet, a constant is per site, and is to be multiplied by both coverages. The adsorbate's atoms vibrate harmonically on a rigid slab, with imaginary modes and those under 50 cm⁻¹ raised to that, which understates the entropy of what is loosely bound. They leave out the layer's own vibrations and the entropy of its arrangements.", "°C": [200, 300, 400], "forward": {"rev-vdW-DF2_zero_point_change_to_the_top_eV": -0.02, "rev-vdW-DF2_prefactor_over_the_top_at_300_°C_per_s": "1.4e+12", "log10_rate_constant_per_s": {"rev-vdW-DF2": [8.9, 9.5, 9.9], "r²SCAN+rVV10": [7.9, 8.7, 9.2], "optB88-vdW": [8.4, 9.1, 9.6], "RPBE": [9.9, 10.3, 10.6], "range": [2.0, 1.6, 1.4], "range_without_RPBE": [1.0, 0.8, 0.7]}}, "backward": {"rev-vdW-DF2_zero_point_change_to_the_top_eV": 0.0, "rev-vdW-DF2_prefactor_over_the_top_at_300_°C_per_s": "3.9e+12", "log10_rate_constant_per_s": {"rev-vdW-DF2": [-3.3, -0.5, 1.5], "r²SCAN+rVV10": [-4.3, -1.4, 0.7], "optB88-vdW": [-2.5, 0.1, 2.0], "RPBE": [-0.8, 1.6, 3.2], "range": [3.5, 3.0, 2.5], "range_without_RPBE": [1.8, 1.5, 1.3]}}, "from_the_gas": {"about": "Of an ideal gas that is trapped at every collision, and then either leaves or takes this step, on 15 sites a nm². It assumes a free way to where the path begins, which may be a ready hole in the layer, so the real chance may be orders of magnitude lower.", "collisions_per_site_and_s_at_10_Pa": [4800.0, 4400.0, 4000.0], "log10_chance_per_collision_if_the_way_in_is_free": {"rev-vdW-DF2": [-1.0, -1.5, -1.8], "r²SCAN+rVV10": [-1.9, -2.3, -2.5], "optB88-vdW": [-0.2, -0.6, -1.0], "RPBE": [-11.8, -10.4, -9.4], "range": [11.6, 9.8, 8.4], "range_without_RPBE": [1.7, 1.7, 1.5]}}}, "in_rev-vdW-DF2": {"apart": {"SiH2I2*": "it lies clear of the slab", "I*": "I to 1 Si", "SiH2I*": "Si to 1 Mo and 1 Si; I to 1 Si"}, "along_the_path": {"before": {"eV_against_the_top_on_the_structures_mesh": -0.13, "parting_Si2–I5_Å": 2.48, "bonded": "it lies clear of the slab"}, "top": {"eV_against_the_top_on_the_structures_mesh": 0.0, "parting_Si2–I5_Å": 2.6, "bonded": "Si to 1 Si"}, "after": {"eV_against_the_top_on_the_structures_mesh": -0.97, "parting_Si2–I5_Å": 3.79, "bonded": "Si to 1 Si; I to 1 Si"}}, "at_the_top": {"bonds_to_the_slab_Å": {"Si2–Si(s)": [2.93]}, "own_bonds_Å": {"I1–Si2": 2.48, "Si2–H3": 1.49, "Si2–H4": 1.48, "Si2–I5": 2.6}, "bader_charge_e": -0.11, "bader_charges_e": {"I1": -0.5, "Si2": 2.06, "H3": -0.61, "H4": -0.61, "I5": -0.43}, "work_function_eV": {"the_layer_alone": 4.27, "with_it": 4.49}, "wavenumbers_cm-1": "101i 18 24 29 36 65 143 144 321 548 626 659 713 2071 2167", "to_the_nearest_spectators_Å": ["I5–H(l) 2.96", "I1–H(l) 3.15", "I1–H(l) 3.19"], "structure_Å": "I1 0.00 0.00 4.04; Si2 -1.01 -1.27 2.16; H3 0.07 -2.17 1.67; H4 -2.14 -0.41 1.71; I5 -2.54 -3.21 2.96; Si(s) 0.10 0.12 -0.18; H(l) -4.08 -5.65 2.30; H(l) 1.14 2.41 2.35; H(l) 2.56 -0.91 2.38"}}, "notes": ["Some of the clean face's values are from a cell of another width.", "In RPBE the reactant lies above the free molecule at this structure, so barriers and rates from that state mean little there."], "doubts": ["Some of these results are doubtful; see the notes after them."], "notes_on_the_results": {"doubts": ["In rev-vdW-DF2 1 of 4 starts of I* didn't stay as they were. The lowest of those bonded to a spectator, or changed or pushed off one, 0.10 eV below the given state, which may be short-lived."]}, "run_times": ["a search for a fragment's layers with the learned potential PET-MAD (172 atoms): 1,796 s on 16 vCPUs (AMD EPYC).", "anneals by molecular dynamics, and relaxations with a learned potential, and not DFT (148 atoms): 67 s on one shared H100.", "relaxations with a learned potential, and not DFT (148 atoms): 3 s on one shared H100.", "rev-vdW-DF2 relaxation of a slab in our DFT code, 4 runs (148 atoms): 180 to 809 s each on 16 vCPUs (AMD EPYC).", "rev-vdW-DF2 single point on a slab in our DFT code, with a search for lower electronic states, 4 runs (148 to 153 atoms): 74 to 316 s each on 16 vCPUs (AMD EPYC, Intel Xeon).", "a search for a fragment's poses with the learned potential PET-MAD (117 atoms): 452 s on 16 vCPUs (AMD EPYC).", "a search for a step's saddles with the learned potential PET-MAD, 2 runs (117 to 153 atoms): 2,745 to 3,376 s each on 16 vCPUs (AMD EPYC, Intel Xeon).", "a search for a fragment's poses among spectators with the learned potential PET-MAD (153 atoms): 1,146 s on 16 vCPUs (Intel Xeon).", "rev-vdW-DF2 search for a saddle and its ends in our DFT code, with the learned potential PET-MAD choosing the steps (153 atoms): 4,785 s on 16 vCPUs (Intel Xeon).", "r²SCAN+rVV10 single point on a slab in our DFT code, with a search for lower electronic states, 2 runs (148 to 153 atoms): 122 to 433 s each on 16 vCPUs (AMD EPYC, Intel Xeon).", "optB88-vdW single point on a slab in our DFT code, with a search for lower electronic states, 2 runs (148 to 153 atoms): 43 to 109 s each on 16 vCPUs (AMD EPYC, Intel Xeon).", "RPBE single point on a slab in our DFT code, with a search for lower electronic states, 2 runs (148 to 153 atoms): 35 to 117 s each on 16 vCPUs (AMD EPYC, Intel Xeon).", "rev-vdW-DF2 force constants of an adsorbate by finite differences in our DFT code (153 atoms): 845 s on 16 vCPUs (Intel Xeon)."]}